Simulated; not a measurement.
{"formula": "Lu5Ir4Ge10", "space_group": "P4/mbm", "property": "orbital make-up of the electronic states", "method": {"name": "r²SCAN, with Löwdin's projections of the states", "program": "our DFT code", "known_error": "In our tests on 61 crystals, our DFT code and VASP agreed within 0.05 eV on a centre and 1 point on a share nine times in ten, but another choice of orbitals often changes a share by 10 to 60% of itself, and typically moves a centre by 0.1 eV, or by 0.3 for an early metal's d and 0.7 for a metal's p."}, "notes": ["Our DFT code projects the states on free atoms' orbitals, made orthogonal by Löwdin's method, and our own script averages over energy, so counts and shares are approximate.", "A shell's centre is the mean energy of the middle 80% of its filled states, over all its element's atoms, and its marks are the means around their 10% and 90% points. Its count includes its share of the bonds, so a formally empty shell has one too.", "Energies are from the Fermi level, and states are counted down to −12 eV, or −17 for Lu 5d, Ge 4s and Ge 4p. A shell may have gaps between its marks, so its centre is a mean and needn't be a level. Weight in a distant band can pull a mark far out, and the centre too.", "Densities of states are of both spins, and are converged to about 5%, except beside narrow peaks and in dips. Those at the Fermi level are averaged over about 0.1 eV, so beside a steep edge they take in its tail.", "The rest of the states lies in shells that aren't named, such as most elements' outer s, or in no orbital, as between the atoms. Most metals' empty p shells aren't projected on, so their neighbours' counts and shares take in part of that weight.", "The d shell of Lu is wide enough to take in part of the neighbours' states, so its weight in the filled states and at the Fermi level can be too high.", "r²SCAN puts Lu's filled 4f levels too high, so their centre is too shallow.", "These states are calculated without spin–orbit coupling, which would split Ir 5d and Lu 4f."], "values": {"filled_shells": {"Lu 5d": {"electrons_per_atom": 2.2, "centre_eV": -3.36, "lower_mark_eV": -9.4, "upper_mark_eV": -0.6}, "Lu 4f": {"electrons_per_atom": 14.0, "centre_eV": -5.25, "lower_mark_eV": -5.6, "upper_mark_eV": -4.8}, "Ir 5d": {"electrons_per_atom": 8.1, "centre_eV": -3.45, "lower_mark_eV": -5.7, "upper_mark_eV": -1.3}, "Ge 4s": {"electrons_per_atom": 1.3, "centre_eV": -9.18, "lower_mark_eV": -11.5, "upper_mark_eV": -3.8}, "Ge 4p": {"electrons_per_atom": 2.8, "centre_eV": -3.7, "lower_mark_eV": -7.7, "upper_mark_eV": -1.0}}, "states_at_the_fermi_level_per_eV_per_atom": 0.33, "mean_states_per_eV_per_atom_in_ranges_from_the_fermi_level": {"−1.5 to 0 eV": 0.45, "−0.3 to 0 eV": 0.35, "0 to 0.3 eV": 0.33, "0 to 1.5 eV": 0.26}, "shares_at_the_fermi_level_percent": {"Ge 4p": 35, "Lu 5d": 30, "Ir 5d": 23, "Ge 4s": 5, "the rest": 7}, "states_at_the_fermi_level_per_eV_per_atom_of_its_element": {"Lu 5d": 0.38, "Lu 4f": 0.003, "Ir 5d": 0.36, "Ge 4s": 0.029, "Ge 4p": 0.22}}, "structure": {"cell": {"a": 12.857, "c": 4.25}, "sites": [["Lu", "2a", 0, 0, 0], ["Lu", "4h", 0.1159, 0.6159, 0.5], ["Lu", "4h", 0.3275, 0.8275, 0.5], ["Ir", "8i", 0.0189, 0.2462, 0], ["Ge", "4g", 0.4332, 0.9332, 0], ["Ge", "8i", 0.1651, 0.7999, 0], ["Ge", "8j", 0.0072, 0.1538, 0.5]], "relaxed_in": "r²SCAN", "starting_structure": "a calculated one from the Materials Project"}, "ground_state": {"method": "r²SCAN", "program": "our DFT code", "energy_above_hull_meV_per_atom": 0, "magnetic_order": "none"}, "notes_on_the_results": {"notes": ["Within 1.5 eV of the Fermi level the density of states, per eV and atom and averaged over about 0.1 eV, is highest (0.64) at the lower end of that range. Within 1.5 eV of the Fermi level it is lowest (0.17) at +1.00 eV."]}, "run_times": {"this_property": ["Our DFT code, r²SCAN single point with density of states (38 atoms, 72 k-points, 400-point k-mesh for the density of states): 5.4 min on 16 vCPUs (Intel Xeon)."]}}